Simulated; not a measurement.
{"step": "HCOOH* → HCOO* + H*", "covered_by": "Cl*, 6 in the cell, or 6.0 a nm²", "face": "Rh(111)", "about": "Part of a network of reactions for the thermal atomic layer deposition of Rh on itself. The slab was cut from the crystal at rev-vdW-DF2's lattice (a = 3.811 Å), and is 6.6 Å thick, with its lowest 50% of atoms held. In rev-vdW-DF2's tests of this slab with Cl, CO and an adatom, a finer k-mesh than the energies' moved an energy of adsorption by up to 0.01 eV (0.6%), a wider cell (where the site was the same) by 0.04 eV (2.1%), and more held layers by 0.06 eV (3.0%), where the percentages are of those energies' mean size. The clean slab has no moment in rev-vdW-DF2, but r²SCAN+rVV10 has a magnetic state that is 3 meV an atom lower, which isn't used.", "method": "Plane-wave PAW DFT in our DFT code. rev-vdW-DF2 made the structures and vibrations, from starts that learned potentials proposed, and r²SCAN+rVV10, optB88-vdW and RPBE are single points on those structures. optB88-vdW is close kin to rev-vdW-DF2, so their agreement shows little. RPBE has no dispersion, so it binds large fragments too weakly, to the slab and to each other. A star marks what is adsorbed. Energies are electronic, with no zero-point energy unless they say so. PET-MAD ran with D3 dispersion. The slab is Rh64, with its lowest 32 atoms held, in a cell of 1.01 nm² by 25 Å, with a dipole correction. Its k-mesh is 2×2 shifted for structures and 3×3 shifted for energies, which are extrapolated from a Gaussian smearing of 0.2 eV. Each energy had a search for lower electronic states. rev-vdW-DF2's also tested for a magnet, and the other methods have spin only where it found one. In a bond or a structure the slab's atoms are marked (s) and the layer's (l), and z is from the slab's highest atom under the layer alone. Atoms count as bonded within 1.22 times the sum of their covalent radii plus 0.1 Å, and hollows of different stacking aren't told apart. Wavenumbers are with the slab held still, so by the reduced mass the stretch of a bond to one of its atoms is too low, by up to about half where that atom is much the lighter. The layer is held still too, so the stretch of a heavy atom's bond to one of its light atoms can be several times too low. The layer's copies are spectators, and whatever the equation names is added to them. Every structure has that same count, which stay whole on the slab but are arranged anew, and its energy is taken against the layer alone, as its own search arranged it, which needn't be the lowest way. What is added can squeeze the spectators into the rest of a small cell, which can cost more than on a wide face at this coverage. Only a metal atom that is added, bare or in a complex, may bond to spectators, and not if one of its ligands is their like. Any other bond to one counts as another species, and so as another step. Whether such a layer would form, or last at a process's temperature, isn't tested here. Each reactant and product is at its lowest found, in a cell of its own with the whole layer.", "the_layer_alone_in_rev-vdW-DF2": {"copies_by_their_bonds": {"Cl to 3 Rh": 4, "Cl to 2 Rh": 2}}, "search": "The learned potential PET-MAD began 18 scans and 40 guesses with the bonds half made, tried tops in 80 further arrangements of the spectators, and refined the lowest. DFT tried 3 of its lowest paths, and a lower one may exist. Moves between sites, of the spectators too, are taken to be faster than the step.", "known_errors": ["Against 15 barriers of small molecules on Ru, Rh, Ir and NiAl, derived from measurements (three are those of functionals that match molecular beams, one of them RPBE), the mean absolute error was 0.41 eV (46% of the mean size) in rev-vdW-DF2, 0.50 (55%) in r²SCAN+rVV10, 0.35 (39%) in optB88-vdW and 0.16 (18%) in RPBE. On average rev-vdW-DF2 put the 7 from the gas 0.56 eV (77%) too low, the 5 splittings on the surface 0.29 eV (31%) too low and the 3 recombinations 0.28 eV (22%) too high. In rev-vdW-DF2, 29 differences between them of over 0.2 eV (0.87 on average) were 58% off, and 86% had the right sign. So rev-vdW-DF2 missed our pass mark (0.2 eV and 25%, with differences under 50% off and 85% right in sign). RPBE met it. Trends between faces are barely tested. No measured case had a halogen, a precursor or a large ligand, or was on Mo or a silicide.", "That check is of clean faces. Among spectators only two values were checked, water's binding among O on Ru and CO's barrier to burning among O on Rh (with 0.44 of a layer, against the measured 0.5), and the mean absolute error was 0.18 eV (20% of the mean size) in rev-vdW-DF2, 0.33 (37%) in r²SCAN+rVV10, 0.18 (21%) in optB88-vdW and 0.27 (30%) in RPBE. These are too few for a pass.", "A lower arrangement may exist. A fragment that is no step's reactant has seldom had such a start.", "Of 161 random states and tops on covered faces, a search twice as long from another seed found one lower by over 0.1 eV for 29 (18%), by 1.12 eV at most, and only a higher one for 25. It found one for 1 of the 2 that had none.", "In 14 random cases with no spin in the narrower cells, VASP's r²SCAN+rVV10 gave the saddles' heights over their two ends within 0.008 eV of this program's on average (1.0% of their mean size), and 0.04 eV at worst."], "outcome": "The top is a saddle that was converged on DFT's forces, with a negative curvature along its mode. DFT relaxations from its two sides gave the structures before and after it. Those could stop at 0.05 eV/Å, so either may be a shelf and no true minimum.", "top_above_the_reactants_eV": {"covered": {"rev-vdW-DF2": 0.54, "r²SCAN+rVV10": 0.59, "optB88-vdW": 0.57, "RPBE": 0.65, "range": "0.11 eV, 19% of their mean size (0.05 eV without RPBE)"}, "clean": {"rev-vdW-DF2": 0.4, "r²SCAN+rVV10": 0.4, "optB88-vdW": 0.41, "RPBE": 0.46}}, "top_above_the_free_molecule_eV": {"covered": {"rev-vdW-DF2": -0.15, "r²SCAN+rVV10": -0.33, "optB88-vdW": -0.21, "RPBE": 0.77, "range": "1.10 eV, 301% of their mean size (0.18 eV without RPBE)", "signs": "differ, but only by RPBE's"}, "clean": {"rev-vdW-DF2": -0.34, "r²SCAN+rVV10": -0.53, "optB88-vdW": -0.36, "RPBE": 0.38}}, "top_above_the_products_eV": {"covered": {"rev-vdW-DF2": 0.73, "r²SCAN+rVV10": 0.87, "optB88-vdW": 0.73, "RPBE": 0.6, "range": "0.27 eV, 37% of their mean size (0.14 eV without RPBE)"}, "clean": {"rev-vdW-DF2": 1.02, "r²SCAN+rVV10": 1.19, "optB88-vdW": 1.02, "RPBE": 0.88}}, "reaction_energy_eV": {"covered": {"rev-vdW-DF2": -0.19, "r²SCAN+rVV10": -0.28, "optB88-vdW": -0.16, "RPBE": 0.06, "range": "0.34 eV, 197% of their mean size (0.12 eV without RPBE)", "signs": "differ, but only by RPBE's"}, "clean": {"rev-vdW-DF2": -0.62, "r²SCAN+rVV10": -0.79, "optB88-vdW": -0.61, "RPBE": -0.42}}, "rise_of_the_top_from_the_clean_face_eV": {"rev-vdW-DF2": 0.19, "r²SCAN+rVV10": 0.2, "optB88-vdW": 0.15, "RPBE": 0.4, "range": "0.25 eV, 106% of their mean size (0.05 eV without RPBE)", "signs": "agree"}, "rates": {"about": "By transition-state theory, at kT/h over the highest in free energy of the top and the two sides, with no tunnelling, diffusion or count of equivalent paths. Where two fragments meet, a constant is per site, and is to be multiplied by both coverages. The adsorbate's atoms vibrate harmonically on a rigid slab, with imaginary modes and those under 50 cm⁻¹ raised to that, which understates the entropy of what is loosely bound. They leave out the layer's own vibrations and the entropy of its arrangements.", "°C": [200, 300, 400], "forward": {"rev-vdW-DF2_zero_point_change_to_the_top_eV": -0.18, "rev-vdW-DF2_prefactor_over_the_top_at_300_°C_per_s": "6.8e+12", "log10_rate_constant_per_s": {"rev-vdW-DF2": [8.8, 9.6, 10.1], "r²SCAN+rVV10": [8.3, 9.2, 9.8], "optB88-vdW": [8.6, 9.4, 9.9], "RPBE": [7.7, 8.6, 9.3], "range": [1.1, 1.0, 0.8], "range_without_RPBE": [0.5, 0.4, 0.3]}}, "backward": {"rev-vdW-DF2_zero_point_change_to_the_top_eV": -0.06, "rev-vdW-DF2_prefactor_over_the_top_at_300_°C_per_s": "4.2e+13", "log10_rate_constant_per_s": {"rev-vdW-DF2": [6.4, 7.8, 8.7], "r²SCAN+rVV10": [4.9, 6.5, 7.6], "optB88-vdW": [6.5, 7.8, 8.7], "RPBE": [7.9, 9.0, 9.7], "range": [3.0, 2.5, 2.1], "range_without_RPBE": [1.6, 1.3, 1.1]}}, "from_the_gas": {"about": "Of an ideal gas that is trapped at every collision, and then either leaves or takes this step, on 15 sites a nm². It assumes a free way to where the path begins, which may be a ready hole in the layer, so the real chance may be orders of magnitude lower.", "collisions_per_site_and_s_at_10_Pa": [12000.0, 11000.0, 10000.0], "log10_chance_per_collision_if_the_way_in_is_free": {"rev-vdW-DF2": [-1.2, -1.5, -1.8], "r²SCAN+rVV10": [-0.1, -0.3, -0.5], "optB88-vdW": [-0.6, -1.0, -1.3], "RPBE": [-11.0, -9.7, -8.7], "range": [10.9, 9.4, 8.2], "range_without_RPBE": [1.1, 1.2, 1.3]}}}, "in_rev-vdW-DF2": {"apart": {"HCOOH*": "O to 1 Rh", "H*": "H to 3 Rh", "HCOO*": "O to 1 Rh (×2)"}, "along_the_path": {"before": {"eV_against_the_top_on_the_structures_mesh": -0.54, "parting_O4–H5_Å": 1.01, "bonded": "O to 1 Rh"}, "top": {"eV_against_the_top_on_the_structures_mesh": 0.0, "parting_O4–H5_Å": 1.95, "bonded": "O to 1 Rh; H to 2 Rh"}, "after": {"eV_against_the_top_on_the_structures_mesh": -0.53, "parting_O4–H5_Å": 2.3, "bonded": "O to 1 Rh (×2); H to 3 Rh"}}, "at_the_top": {"bonds_to_the_slab_Å": {"O1–Rh(s)": [2.04], "H5–Rh(s)": [1.75, 1.76]}, "own_bonds_Å": {"O1–C2": 1.3, "C2–H3": 1.11, "C2–O4": 1.23}, "bader_charge_e": -0.52, "bader_charges_e": {"O1": -1.06, "C2": 1.58, "H3": 0.07, "O4": -1.11, "H5": 0.0}, "work_function_eV": {"the_layer_alone": 5.45, "with_it": 5.58}, "wavenumbers_cm-1": "282i 74 101 104 169 266 350 717 965 995 1151 1232 1313 1578 2854", "to_the_nearest_spectators_Å": ["O4–Cl(l) 3.10", "O1–Cl(l) 3.15", "O4–Cl(l) 3.29"], "structure_Å": "O1 0.00 0.00 2.08; C2 -0.71 0.55 3.02; H3 -0.29 0.31 4.02; O4 -1.72 1.25 2.93; H5 -2.41 1.31 1.11; Rh(s) -0.22 0.11 0.05; Rh(s) -2.91 0.03 0.04; Rh(s) -1.58 2.41 0.02; Cl(l) -1.64 4.14 1.83; Cl(l) -0.23 -3.13 1.83; Cl(l) -3.66 -1.23 1.99"}}, "notes": ["In RPBE the reactant lies above the free molecule at this structure, so barriers and rates from that state mean little there."], "doubts": ["The barrier to getting through the layer from the gas has no estimate here, and may be what limits this step.", "Some of these results are doubtful; see the notes after them."], "notes_on_the_results": {"doubts": ["In rev-vdW-DF2 1 of 5 starts of HCOOH* on the clean face didn't stay as they were. The lowest of those became COOH* + H*, 0.43 eV below the given state, which may be short-lived."]}, "run_times": ["a search for a fragment's layers with the learned potential PET-MAD (80 atoms): 1,320 s on 16 vCPUs (AMD EPYC).", "anneals by molecular dynamics, and relaxations with a learned potential, and not DFT (70 atoms): 82 s on one shared H100.", "relaxations with a learned potential, and not DFT (70 atoms): 1 s on one shared H100.", "rev-vdW-DF2 relaxation of a slab in our DFT code, 4 runs (70 atoms): 43 to 54 s each on 16 vCPUs (AMD EPYC).", "rev-vdW-DF2 single point on a slab in our DFT code, with a search for lower electronic states, 4 runs (70 to 75 atoms): 23 to 618 s each on 16 vCPUs (AMD EPYC, Intel Xeon).", "a search for a fragment's poses with the learned potential PET-MAD (69 atoms): 564 s on 16 vCPUs (AMD EPYC).", "a search for a step's saddles with the learned potential PET-MAD, 2 runs (69 to 75 atoms): 804 to 1,520 s each on 16 vCPUs (AMD EPYC, Intel Xeon).", "a search for a fragment's poses among spectators with the learned potential PET-MAD (75 atoms): 497 s on 16 vCPUs (AMD EPYC).", "rev-vdW-DF2 search for a saddle and its ends in our DFT code, with the learned potential PET-MAD choosing the steps (75 atoms): 1,724 s on 16 vCPUs (Intel Xeon).", "r²SCAN+rVV10 single point on a slab in our DFT code, with a search for lower electronic states, 2 runs (70 to 75 atoms): 138 to 233 s each on 16 vCPUs (AMD EPYC).", "optB88-vdW single point on a slab in our DFT code, with a search for lower electronic states, 2 runs (70 to 75 atoms): 42 to 182 s each on 16 vCPUs (AMD EPYC, Intel Xeon).", "RPBE single point on a slab in our DFT code, with a search for lower electronic states, 2 runs (70 to 75 atoms): 34 to 57 s each on 16 vCPUs (AMD EPYC).", "rev-vdW-DF2 force constants of an adsorbate by finite differences in our DFT code (75 atoms): 712 s on 16 vCPUs (AMD EPYC)."]}